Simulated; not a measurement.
{"formula": "RhPdAs", "space_group": "P-62m", "property": "band gap", "method": {"name": "HSE06, without phonons or spin–orbit coupling", "program": "dft", "known_error": "In our tests HSE06 closed several narrow gaps, of up to 0.3 eV, and an optical one of 0.75 eV. A zero can also be false where the real crystal has a lower symmetry."}, "caution": "The crystal's structure or ground state is in some doubt; see the notes after the results.", "values": {"band_gap_eV": 0.0}, "structure": {"cell": {"a": 6.452, "c": 3.709}, "sites": [["Rh", "3f", 0.2641, 0, 0], ["Pd", "3g", 0.6035, 0, 0.5], ["As", "1b", 0, 0, 0.5], ["As", "2c", "1/3", "2/3", 0]], "relaxed_in": "r²SCAN", "starting_structure": "a calculated one from the Alexandria database"}, "ground_state": {"method": "r²SCAN", "program": "dft", "energy_above_hull_meV_per_atom": 9, "band_gap_eV": 0.0, "magnetic_order": "none"}, "notes_on_the_results": {"notes": ["The remaining notes are on the crystal's structure and ground state.", "The crystal lies 9 meV per atom above another structure of this formula, one from our own calculations in space group Pnma."]}, "run_times": {"this_property": ["HSE06 single point with band energies (9 atoms, 200 k-points, bands at 3 k-points): 37 s on 16 vCPUs (AMD EPYC)."]}}